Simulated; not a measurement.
{"formula": "ZnBeSe2", "space_group": "Pmc2_1", "property": "Raman spectrum", "method": {"name": "harmonic modes at Γ, from force constants, Born charges and Raman tensors by perturbation theory in r²SCAN, with Placzek's formula for a powder's areas at 532 nm and 300 K, off resonance", "program": "The DFT code, with our own scripts for the modes, their symmetries and their areas", "known_error": "In our tests on 40 insulators, half of 110 measured Raman lines were met within 1.4%, and nine in ten within 7%; the line of largest area was the one that is measured strongest in 8 of 10 crystals (whose spectra we took from memory), and no efficiency was set against a measured one."}, "notes": ["Strongest means of largest area. Widths aren't calculated, and a narrow line may stand taller.", "Only a few kinds of bond are examined in naming a mode's motion, so it may also stretch others.", "Stability away from Γ wasn't calculated.", "The remaining notes are on the crystal's structure and ground state.", "The gap in r²SCAN is typically 20 to 30% too narrow, by our tests."], "caution": "Some of these results are doubtful; see the notes after them.", "values": {"lines_allowed_by_symmetry": 21, "strongest_line_cm-1": 195, "strongest_line_percent_of_area": 34, "strongest_line_efficiency_1e-9_per_cm_per_sr": 180, "total_efficiency_1e-9_per_cm_per_sr": 520, "lines": [{"frequency_cm-1": 64, "symmetry": "A2", "area_percent_of_strongest": 26, "kinetic_energy_and_motion": "Zn 54%, Se 46%"}, {"frequency_cm-1": 72, "symmetry": "A1", "area_percent_of_strongest": 3, "kinetic_energy_and_motion": "Se 58%, Zn 40%"}, {"frequency_cm-1": 88, "symmetry": "A2", "area_percent_of_strongest": 43, "kinetic_energy_and_motion": "Se 92%"}, {"frequency_cm-1": 101, "symmetry": "B2", "area_percent_of_strongest": 3, "kinetic_energy_and_motion": "Se 53%, Zn 45%"}, {"frequency_cm-1": 103, "symmetry": "B1", "area_percent_of_strongest": 15, "kinetic_energy_and_motion": "Se 65%, Zn 29%"}, {"frequency_cm-1": 134, "symmetry": "A1", "area_percent_of_strongest": 42, "kinetic_energy_and_motion": "Se 61%, Zn 33%"}, {"frequency_cm-1": 170, "symmetry": "B2", "area_percent_of_strongest": 2, "kinetic_energy_and_motion": "Se 70%, Zn 29%"}, {"frequency_cm-1": 195, "symmetry": "A1", "area_percent_of_strongest": 100, "kinetic_energy_and_motion": "Se 93%"}, {"frequency_cm-1": 207, "symmetry": "B2", "area_percent_of_strongest": "<1", "kinetic_energy_and_motion": "Se 92%"}, {"frequency_cm-1": 211, "symmetry": "A1", "area_percent_of_strongest": 4, "kinetic_energy_and_motion": "Zn 60%, Se 39%"}, {"frequency_cm-1": 215, "symmetry": "A2", "area_percent_of_strongest": "<1", "kinetic_energy_and_motion": "Se 54%, Zn 46%"}, {"frequency_cm-1": 215, "symmetry": "B1", "area_percent_of_strongest": 3, "kinetic_energy_and_motion": "Se 57%, Zn 43%"}, {"frequency_cm-1": 219, "symmetry": "B2", "area_percent_of_strongest": 3, "kinetic_energy_and_motion": "Zn 54%, Se 46%"}, {"frequency_cm-1": 227, "symmetry": "A1", "area_percent_of_strongest": 12, "kinetic_energy_and_motion": "Se 68%, Zn 32%"}, {"frequency_cm-1": 228, "symmetry": "B2", "area_percent_of_strongest": 1, "kinetic_energy_and_motion": "Se 64%, Zn 36%"}, {"frequency_cm-1": 416, "symmetry": "B1", "area_percent_of_strongest": 2, "kinetic_energy_and_motion": "Be 90%; stretches Be–Se"}, {"frequency_cm-1": 423, "symmetry": "A2", "area_percent_of_strongest": 11, "kinetic_energy_and_motion": "Be 92%; stretches Be–Se"}, {"frequency_cm-1": 455, "symmetry": "A1", "area_percent_of_strongest": 8, "kinetic_energy_and_motion": "Be 92%; stretches Be–Se"}, {"frequency_cm-1": 485, "symmetry": "A1", "area_percent_of_strongest": 10, "kinetic_energy_and_motion": "Be 96%; stretches Be–Se"}, {"frequency_cm-1": 488, "symmetry": "B2", "area_percent_of_strongest": 2, "kinetic_energy_and_motion": "Be 96%; stretches Be–Se"}, {"frequency_cm-1": 518, "symmetry": "B2", "area_percent_of_strongest": 5, "kinetic_energy_and_motion": "Be 96%; stretches Be–Se"}], "optical_modes_by_where_symmetry_allows_them": {"Raman": "4A2", "Raman and infrared": "7A1 + 3B1 + 7B2"}, "mean_electronic_permittivity": 5.94}, "structure": {"cell": {"a": 3.802, "b": 6.64, "c": 6.288}, "sites": [["Zn", "2a", 0, 0.171, 0], ["Be", "2b", 0.5, 0.3395, 0.4964], ["Se", "2a", 0, 0.1822, 0.3883], ["Se", "2b", 0.5, 0.3525, 0.8543]], "relaxed_in": "r²SCAN", "starting_structure": "a calculated one from the Alexandria database"}, "ground_state": {"method": "r²SCAN", "program": "dft", "energy_above_hull_meV_per_atom": 23, "magnetic_order": "none"}, "notes_on_the_results": {"notes": ["In the vibration at 195 cm⁻¹, with the largest move of an atom taken as 0.1 Å, the first-order changes of length include +0.04 to +0.05 Å for Be–Se (2.23 to 2.27 Å long) and −0.10 to −0.03 Å for Zn–Se (2.43 to 2.45 Å long).", "For the three strongest lines, the sites with at least 15% of the kinetic energy are: Se1 (62%) and Se2 (31%) in the A1 line at 195 cm⁻¹; Se1 (92%) in the A2 line at 88 cm⁻¹; Se2 (58%) and Zn (33%) in the A1 line at 134 cm⁻¹. An element's sites are numbered in the structure's order.", "With a least direct gap of only 2.98 eV in r²SCAN, the Raman strengths are rough, and in our test a gap of 1.2 eV gave ZnO the wrong strongest line. They grow fast as a gap narrows, so any error in the gap shows in them, and a laser of 2.33 eV that is near the real gap, or above it, gives other strengths, by resonance.", "Polar modes are given at their transverse frequencies, with only the Raman area that is scattered within about 15 cm⁻¹ of those. Their longitudinal and oblique waves scatter at other frequencies, up to 547 cm⁻¹, and are left out of the lines, the total and the shares."]}, "run_times": {"this_property": ["r²SCAN DFPT Γ-point phonons, permittivity and Born charges with their ground state (8 atoms, 90 k-points, further k-points of its own for the field's response): 38 s on 16 vCPUs (Intel Xeon).", "r²SCAN DFPT Raman tensors and χ⁽²⁾ with their ground state (8 atoms, 96 k-points, 360-point k-mesh for the density and further k-points of its own for the field's response): 5.7 min on 16 vCPUs (Intel Xeon).", "Together these used 1.7 vCPU-hours."]}}